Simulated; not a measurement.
{"formula": "BaSc2Ni9", "space_group": "R-3m", "property": "magnetic moments under pressure", "method": {"name": "r²SCAN, from cells of slightly less and more volume with the shape and atoms relaxed, at 0 K", "program": "dft", "known_error": "In our tests of r²SCAN on three strongly magnetic metals, the net moment's fall with pressure was within 12% of the measured one in two of them, but three times too small in YFe₂, and in 29 crystals whose d ln m/d ln V was 1 or more, another meta-GGA found no magnetic order in half, and typically differed by a factor of two in the rest."}, "caution": "The crystal's structure or ground state is in some doubt; see the notes after the results.", "values": {"log_moment_slope_with_log_volume": 2.81, "hydrostatic_bulk_modulus_GPa": 133}, "structure": {"cell": {"a": 4.944, "c": 23.674}, "sites": [["Ba", "3a", 0, 0, 0], ["Sc", "6c", 0, 0, 0.1427], ["Ni", "3b", 0, 0, 0.5], ["Ni", "6c", 0, 0, 0.3329], ["Ni", "18h", 0.1645, 0.8355, 0.2464]], "relaxed_in": "r²SCAN", "starting_structure": "a guess, made by putting other elements into a known structure and scaling its cell"}, "ground_state": {"method": "r²SCAN", "program": "dft", "energy_above_hull_meV_per_atom": 101, "magnetic_order": "ferromagnetic"}, "notes_on_the_results": {"notes": ["With 2% less and more volume (steps of 0.02 in ln V), and the shape and atoms relaxed, in the same magnetic order, the pressure changes by +2.79 and −2.55 GPa, which is a bulk modulus of 133 GPa. Each 1% of volume changes a by 0.36% and c by 0.29%.", "The integral of the spin density's size, which is 0.30 μB per atom, changes by −5.61% when squeezed and by +5.61% when stretched, so d ln m/d ln V is 2.81. The net moment changes by −0.107 and +0.104 μB per formula unit.", "The remaining notes are on the crystal's structure and ground state.", "DFT often gives a metal weak moments that the real one lacks, so this one's may not be real."]}, "run_times": {"this_property": ["r²SCAN relaxation in a fixed cell, 5 runs (12 atoms, 500 k-points, spin-polarised): from 21 s (1 step) to 43 s (3 steps) on 16 vCPUs (Intel Xeon), summing to 2.8 min."]}}